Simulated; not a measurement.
{"formula": "ZrGa2Al", "space_group": "I-4m2", "property": "Bader charges", "method": {"name": "r²SCAN, with Bader's analysis of the density", "program": "our DFT code", "known_error": "In our tests on over 100 crystals, our DFT code's and VASP's mean charges of an element differed by 0.01 e in the median, and by about 0.3 e at most, in perchlorates, where our DFT code's match a calculation with all the electrons."}, "notes": ["Sites are numbered by element in the order of the structure's list, and are given only where an element's atoms differ by 0.05 e or more.", "A Bader charge is not an oxidation state: in a salt it's usually smaller, and in an alloy it also counts how the atoms share the space.", "Our own script averages the atoms' charges, and gives any maximum of the density on a bond between two like atoms of a non-metal or metalloid to those atoms.", "Electrons between the atoms, as in an electride, count as an atom's unless the density has a maximum there."], "caution": "The crystal's structure or ground state is in some doubt; see the notes after the results.", "values": {"mean_charges_e": {"Zr": 1.19, "Ga": -0.79, "Al": 0.39}, "charges_of_unlike_sites_e": {"Ga1": -0.67, "Ga2": -0.91}, "mean_basin_volumes_Å3": {"Zr": 15.3, "Ga": 19.6, "Al": 14.6}}, "structure": {"cell": {"a": 3.888, "c": 9.136}, "sites": [["Zr", "2a", 0, 0, 0], ["Ga", "2b", 0, 0, 0.5], ["Ga", "2c", 0, 0.5, 0.25], ["Al", "2d", 0, 0.5, 0.75]], "relaxed_in": "r²SCAN", "starting_structure": "a calculated one from the Alexandria database"}, "ground_state": {"method": "r²SCAN", "program": "our DFT code", "energy_above_hull_meV_per_atom": 28, "magnetic_order": "none"}, "notes_on_the_results": {"notes": ["The remaining notes are on the crystal's structure and ground state.", "The crystal lies 28 meV per atom above another structure of this formula, one from our own calculations in space group I4/mmm."]}, "run_times": {"this_property": ["Our DFT code, r²SCAN single point with Bader charges (4 atoms, 3,200 k-points): 28 s on 4 vCPUs (AMD EPYC)."]}}